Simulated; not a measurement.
{"formula": "Gd2ThMg", "space_group": "P4/mmm", "property": "magnetic ground state among collinear orders", "method": {"name": "r²SCAN", "program": "dft", "known_error": "On compounds whose moments are Gd's in our tests, it told rightly whether a magnet has a net moment or is an antiferromagnet in 74 of 88, and gave a net moment to 14 of the 68 antiferromagnets. Its competing phases and elements may have used any of our builds. Put on one zero, their energies agreed within 0.13 meV per atom in nine of ten, but about one magnetic run in fifty ended in another state."}, "notes": ["The moments are spins alone, and a site's is that within a sphere whose radius is about 0.4 of its atom's shortest bond.", "The values with spin–orbit coupling rest on a further run, with no atom moved and the spins started along c. All the others leave it out.", "r²SCAN can choose the wrong magnetic order in a metal."], "caution": "Some of these results are doubtful; see the notes after them.", "values": {"magnetic_order": "antiferromagnetic", "kind_of_order_is_decided_in_this_method": true, "net_moment_μB_per_formula_unit": 0.0, "site_moments_μB": {"Gd": [7.44, -7.44]}, "with_spin_orbit": {"sizes_of_spin_moments_μB": {"Gd": 7.39}}, "without_it_on_the_same_k_points": {"sizes_of_spin_moments_μB": {"Gd": 7.43}}, "list_of_orders": [{"order": "the ground state's order (spins opposed in half of the Gd–Gd pairs at 3.61 Å, all at 4.44 Å and none at 4.89 Å)", "energy_meV_per_magnetic_atom": -55}, {"order": "spins opposed in half of the Gd–Gd pairs at 3.61 Å, all at 4.44 Å and all at 4.89 Å", "energy_meV_per_magnetic_atom": -36}, {"order": "spins opposed in half of the Gd–Gd pairs at 3.61 Å, none at 4.44 Å and none at 4.89 Å", "energy_meV_per_magnetic_atom": -29}, {"order": "spins opposed in none of the Gd–Gd pairs at 3.61 Å, all at 4.44 Å and all at 4.89 Å", "energy_meV_per_magnetic_atom": -27}, {"order": "spins opposed in all of the Gd–Gd pairs at 3.61 Å, none at 4.44 Å and all at 4.89 Å", "energy_meV_per_magnetic_atom": -6.8}, {"order": "parallel spins", "energy_meV_per_magnetic_atom": 0}]}, "structure": {"cell": {"a": 3.61, "c": 9.227}, "sites": [["Gd", "2g", 0, 0, 0.2617], ["Th", "1c", 0.5, 0.5, 0], ["Mg", "1d", 0.5, 0.5, 0.5]], "relaxed_in": "r²SCAN", "starting_structure": "a calculated one from the Alexandria database"}, "ground_state": {"method": "r²SCAN", "program": "dft", "energy_above_hull_meV_per_atom": 18}, "notes_on_the_results": {"notes": ["By their coarse meshes of k-points, the list's energies can be several meV off.", "Spins are opposed in half of the Gd–Gd pairs at 3.61 Å and in all at 4.40 Å. The spins form (101) layers 1.6 to 1.8 Å apart, two up and two down.", "This is the lowest state found from 12 collinear starts. The list's distances and energies, per Gd, are from rougher runs with fewer k-points, on the structure relaxed from parallel spins. With the two compared states relaxed and with the full k-points, this state lies 54 meV per Gd below parallel spins. The list leaves out further states, from −20 up.", "In its magnetic order, a distortion strains the crystal by up to 0.3%, which is averaged out in the structure that is given."]}}